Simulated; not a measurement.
{"formula": "C9H13AgBr2N4S", "space_group": "P-1", "property": "band gap", "method": {"name": "HSE06, without phonons or spin–orbit coupling, but for the values that name the coupling", "program": "dft", "known_error": "In our tests on crystals of molecules or rare-gas atoms, HSE06's gap was 2 to 4.6 eV narrower than our G₀W₀'s and 3.8 narrower than one measured band gap, though 0.3 above one edge of absorption."}, "notes": ["Coordinates of k are in the reciprocal axes of the conventional cell."], "values": {"band_gap_eV": 4.14, "gap_type": "indirect", "valence_top_at": "zone-boundary point k = (0.5, 0.5, 0.5)", "conduction_bottom_at": "zone-boundary point k = (0.5, 0.5, 0)", "least_direct_gap_eV": 4.17, "least_direct_gap_at": "zone-boundary point k = (0, 0, 0.5)", "band_gap_with_spin_orbit_eV": 4.13}, "structure": {"cell": {"a": 9.312, "b": 9.339, "c": 10.172, "alpha": 66.6, "beta": 68.75, "gamma": 64.39}, "sites": [["Ag", "2i", 0.0086, 0.4216, 0.1615], ["C", "2i", 0.089, 0.8525, 0.2869], ["C", "2i", 0.1622, 0.9224, 0.6427], ["C", "2i", 0.196, 0.0895, 0.7241], ["C", "2i", 0.3453, 0.9765, 0.6886], ["C", "2i", 0.3811, 0.207, 0.9037], ["C", "2i", 0.3868, 0.4781, 0.7231], ["C", "2i", 0.4319, 0.4839, 0.206], ["C", "2i", 0.4532, 0.6292, 0.1171], ["C", "2i", 0.4503, 0.7374, 0.584], ["N", "2i", 0.0848, 0.0525, 0.6952], ["N", "2i", 0.3213, 0.8739, 0.6377], ["N", "2i", 0.4368, 0.3482, 0.838], ["N", "2i", 0.4692, 0.5812, 0.696], ["H", "2i", 0.1104, 0.7526, 0.3879], ["H", "2i", 0.1061, 0.8636, 0.6128], ["H", "2i", 0.1262, 0.8008, 0.1962], ["H", "2i", 0.1554, 0.9348, 0.2635], ["H", "2i", 0.1578, 0.1926, 0.7663], ["H", "2i", 0.2495, 0.2496, 0.9143], ["H", "2i", 0.3559, 0.4214, 0.2095], ["H", "2i", 0.4001, 0.7175, 0.0259], ["H", "2i", 0.4048, 0.1458, 0.0133], ["H", "2i", 0.4199, 0.7304, 0.4934], ["H", "2i", 0.4662, 0.9571, 0.6946], ["H", "2i", 0.4354, 0.2372, 0.4537], ["H", "2i", 0.4451, 0.1216, 0.8359], ["S", "2i", 0.2511, 0.5072, 0.6327], ["Br", "2i", 0.1038, 0.6842, 0.9916], ["Br", "2i", 0.2286, 0.1677, 0.3058]], "relaxed_in": "r²SCAN+rVV10", "starting_structure": "a measured one from the Crystallography Open Database"}, "ground_state": {"method": "r²SCAN+rVV10", "program": "dft", "energy_above_hull_meV_per_atom": 214, "band_gap_eV": 3.26, "magnetic_order": "none"}, "notes_on_the_results": {"notes": ["The gap with spin–orbit coupling is HSE06's, less the 0.01 eV that the coupling takes from the gap in r²SCAN on this structure."]}, "run_times": {"this_property": ["HSE06 single point with band energies (60 atoms, 8 k-points, bands at 5 k-points): 56 s on 32 vCPUs (Intel Xeon).", "r²SCAN single point, 2 runs (60 atoms): 12 s (18 k-points) and 44 s (60 k-points) on 16 vCPUs (Intel Xeon).", "r²SCAN single point with band energies, 3 runs (60 atoms, 18 k-points): from 26 s (bands at 15 k-points) to 46 s (bands at 69 k-points) on 16 vCPUs (Intel Xeon), summing to 1.7 min.", "r²SCAN+SOC single point with band energies (60 atoms, 18 k-points, with a search for the band edges over many further k-points): 45 s on 16 vCPUs (Intel Xeon).", "Together these used 84 vCPU-minutes.", "Of these, the runs added for a study of the band edges with spin–orbit coupling (methods run: r²SCAN, r²SCAN+SOC) used 54 vCPU-minutes.", "A calculation may also rest on runs that weren't added for it."]}}